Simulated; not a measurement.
{"formula": "Ca2ScSbO6", "space_group": "P2_1/c", "property": "surface energy and band edges", "of": {"face": "(0 0 1)", "terminations": ["2 O, with ScSb at 0.40 Å beneath it as cut", "Ca2O2, with 2 O at 1.57 Å beneath it as cut"]}, "method": {"name": "r²SCAN on a slab, with HSE06 for the band edges that are marked so", "program": "dft", "known_error": "In our tests on ten faces, ionisation energies were on average 0.4 eV off in HSE06 and 0.8 in r²SCAN, and up to 1.1 and 1.7 too low (MgO), and seven faces' affinities 0.3 and 0.4 eV off on average, and up to 0.9 and 1.2; the surface energy is untested."}, "notes": ["The band edges are the crystal's own, and leave out the face's states in the gap, which either side may hold.", "The cut breaks 19.4 Ca–O (2.36 to 2.78 Å), 3.2 Sb–O (1.99 Å) and 3.2 Sc–O (2.10 Å) bonds per nm², for the two new faces together.", "The slab's two sides differ, so its energy and stress are their means, and any pair of numbers is in the order of the terminations.", "The slab is bare and stoichiometric. A learned potential (PET-OMat) chose its cut and starting positions, from which r²SCAN relaxed it, with its middle held. A reconstruction may have been missed.", "The values leave out spin–orbit coupling.", "The remaining notes are on the crystal's structure and ground state.", "The gap in r²SCAN is typically 20 to 30% too narrow, by our tests."], "values": {"mean_surface_energy_J_per_m2": 1.39, "ionisation_energy_eV": [6.57, 5.06], "electron_affinity_eV": [1.97, 0.46], "ionisation_energy_hse06_eV": [7.27, 5.82], "electron_affinity_hse06_eV": [1.48, 0.03], "filled_surface_states_above_valence_top_eV": 0.55, "empty_surface_states_below_conduction_bottom_eV": 1.26, "mean_tensile_surface_stress_averaged_over_directions_N_per_m": 0.9, "outer_atoms_move_out_from_slab_middle_A": [{"O": -0.05}, {"O": -0.01, "Ca": -0.19}]}, "structure": {"cell": {"a": 5.49, "b": 5.643, "c": 9.582, "beta": 124.96}, "sites": [["Ca", "4e", 0.2624, 0.05, 0.7497], ["Sc", "2a", 0, 0, 0], ["Sb", "2d", 0.5, 0, 0.5], ["O", "4e", 0.1615, 0.0329, 0.2574], ["O", "4e", 0.2583, 0.6974, 0.049], ["O", "4e", 0.3582, 0.211, 0.0519]], "relaxed_in": "r²SCAN", "starting_structure": "a calculated one from the Materials Project", "slab": {"atoms": 60, "thickness_A": 23.6, "surface_cell": {"a": 5.49, "b": 5.64, "gamma": 90.0}}}, "ground_state": {"method": "r²SCAN", "program": "dft", "energy_above_hull_meV_per_atom": 0, "magnetic_order": "none"}, "run_times": {"this_property": ["The learned potential PET-OMat, first guess at the structure, which DFT may not use (20 atoms): 8 s on 4 vCPUs (Intel Xeon).", "The learned potential PET-OMat, screening and relaxations of candidate slabs, 3 runs (at most 128 atoms): from 83 s (1 face) to 11 min (14 faces) on 16 vCPUs, summing to 14 min.", "r²SCAN single point, 7 runs (cell with vacuum): from 20 s (40 atoms, 12 k-points) to 48 s (60 atoms, 16 k-points) on 16 vCPUs (AMD EPYC), summing to 3.7 min.", "r²SCAN single point, 6 runs: from 10 s (20 atoms, 60 k-points) to 54 s (40 atoms, 16 k-points, cell with vacuum) on 4 vCPUs, summing to 3.0 min.", "r²SCAN relaxation in a fixed cell, 2 runs (40 atoms, 9 k-points, cell with vacuum, 5 steps): 43 s to 2.6 min each on 4 vCPUs.", "r²SCAN relaxation in a fixed cell, 4 runs (9 k-points, cell with vacuum): from 30 s (40 atoms, 6 steps) to 47 s (60 atoms, 7 steps) on 16 vCPUs (AMD EPYC), summing to 2.8 min.", "r²SCAN single point with band energies, 3 runs (60 atoms, cell with vacuum): from 84 s (12 k-points, bands at 29 k-points) to 2.1 min (16 k-points, bands at 38 k-points) on 16 vCPUs (AMD EPYC), summing to 5.1 min.", "r²SCAN single point with band energies, 2 runs (20 atoms, bands at 1 k-point): 11 s (24 k-points) and 13 s (36 k-points) on 4 vCPUs (AMD EPYC).", "HSE06 single point with band energies (20 atoms, 24 k-points, bands at 1 k-point): 21 s on 16 vCPUs (AMD EPYC).", "HSE06 single point, 3 runs (40 atoms, cell with vacuum): from 8.3 min (6 k-points) to 12 min (9 k-points) on 16 vCPUs (AMD EPYC), summing to 32 min.", "Together these used 16 vCPU-hours.", "These runs were for 3 cuts of its faces together."]}}